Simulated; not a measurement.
{"material": "amorphous Ge₁₈Te₆₆Se₁₆", "nominal_atomic_percent": {"Ge": 18.0, "Se": 16.0, "Te": 66.0}, "how_its_cells_were_made": "A learned potential (a NEP) cooled 6 melts of about 100 atoms (starting temperature 1200 K) at 0.7 K/ps, under 0.3 GPa, and another, PET-MAD, annealed them. VASP, in r²SCAN+rVV10 without spin, then relaxed each glass's atoms and volume at 0 K. The melts were cooled under a load, which was chosen to bring six trial glasses near their measured densities. So fast a quench leaves more disorder than a real glass has, and the composition may really crystallise or unmix.", "cell": "Number 5 of 6. One cell's values scatter about the glass's.", "atoms_in_the_cell": {"Ge": 18, "Se": 16, "Te": 66}, "structure": {"method": "A learned potential's quench, last relaxed in r²SCAN+rVV10 by our DFT code.", "cubic_cell_side_angstrom": 15.231, "positions_angstrom": {"Ge": [[13.01, 14.89, 9.78], [11.12, 1.33, 4.61], [3.22, 4.65, 1.22], [10.62, 8.24, 2.19], [0.41, 1.02, 7.75], [9.78, 4.34, 5.89], [0.08, 6.98, 8.95], [7.13, 9.82, 12.59], [5.82, 9.16, 9.21], [8.52, 8.16, 3.54], [9.58, 9.63, 6.74], [0.04, 13.97, 12.47], [14.54, 3.56, 5.16], [12.61, 13.6, 6.32], [13.78, 5.95, 2.27], [4.93, 7.89, 2.41], [12.11, 9.58, 14.34], [2.19, 5.33, 10.96]], "Se": [[9.06, 1.74, 3.44], [10.72, 10.25, 0.93], [11.43, 13.85, 8.34], [0.38, 5.04, 3.58], [14.23, 12.54, 14.11], [4.55, 4.84, 14.49], [7.11, 15.12, 13.1], [11.05, 14.21, 4.6], [4.13, 7.98, 8.0], [1.29, 2.66, 6.2], [1.7, 5.28, 8.66], [7.55, 9.34, 14.88], [13.77, 1.77, 8.96], [10.95, 2.25, 6.74], [14.78, 13.33, 10.22], [9.11, 7.46, 5.8]], "Te": [[7.45, 10.49, 3.4], [7.48, 10.7, 7.88], [10.97, 7.45, 13.28], [10.26, 10.97, 4.61], [0.97, 3.3, 0.64], [6.49, 3.17, 14.93], [13.37, 1.95, 3.36], [12.97, 11.1, 5.65], [14.61, 9.28, 15.06], [11.98, 4.12, 1.8], [5.88, 14.58, 1.92], [10.31, 6.21, 0.5], [2.39, 7.78, 11.91], [6.58, 7.67, 11.21], [1.77, 0.75, 2.75], [6.42, 14.09, 10.87], [5.69, 6.69, 6.33], [4.97, 11.34, 12.65], [2.03, 8.35, 5.12], [10.48, 3.52, 10.12], [15.05, 14.41, 5.98], [12.8, 7.97, 3.56], [1.4, 9.14, 9.69], [11.62, 9.76, 8.37], [10.5, 14.27, 0.07], [2.43, 12.65, 0.41], [1.76, 2.21, 13.47], [1.23, 10.62, 6.54], [4.6, 0.87, 5.84], [6.36, 4.79, 8.31], [9.24, 11.04, 11.59], [2.6, 13.83, 12.79], [14.19, 1.09, 12.94], [13.63, 6.43, 10.81], [12.87, 4.84, 6.76], [3.97, 0.89, 0.85], [3.07, 13.9, 4.5], [14.2, 7.27, 6.63], [4.41, 11.27, 9.89], [0.0, 4.42, 12.1], [6.51, 14.25, 6.74], [14.69, 6.54, 15.08], [8.25, 4.37, 13.24], [10.05, 8.63, 10.34], [5.05, 11.96, 0.89], [8.17, 13.12, 14.32], [4.07, 2.38, 8.75], [1.56, 11.57, 3.12], [10.04, 5.58, 8.37], [4.2, 3.71, 11.24], [9.63, 1.49, 0.93], [7.89, 0.17, 8.8], [2.51, 7.11, 1.71], [3.43, 5.26, 5.24], [14.31, 12.71, 2.77], [4.63, 9.55, 4.44], [7.91, 2.85, 10.86], [11.63, 0.06, 11.88], [4.36, 3.47, 3.34], [7.23, 3.31, 6.19], [15.06, 14.68, 0.94], [11.92, 11.83, 12.96], [3.49, 12.07, 6.92], [6.9, 6.22, 2.83], [2.3, 0.33, 9.42], [5.02, 8.81, 15.21]]}}, "density": {"method": "The volume that VASP's r²SCAN+rVV10 gave after the learned potential's quench.", "known_error": "It was about 4% under the measured density in 32 chalcogenide glasses and films.", "g_per_cm3": 5.17}, "thermal_conductivity": {"method": "Calculated by the harmonic theory of Allen and Feldman, in r²SCAN+rVV10 without spin, by our plane-wave PAW DFT code. That relaxed the cell's atoms again at its volume, to 0.003 eV/Å, and found its force constants by perturbation theory, at 300 eV and Γ. They were interpolated to 4×4×4 wavevectors. The long-ranged forces of the Born charges are left out in this cell, where the filled and empty levels at that k-point, which may be a defect's, lie within 0.5 eV, and the levels there are smeared by 0.05 eV. A mode's diffusivity sums its couplings to the others by the heat flux, and we gave that sum's delta function a Gaussian's standard deviation of 0.28 meV, which is four spacings of the lower half of the modes. The modes have Bose–Einstein statistics, and the structure is frozen at every temperature. Anharmonicity, the long free paths of sound waves, any electrons' heat and a film's interfaces are left out.", "known_error": "It usually reads low, and it failed its check on changes. For about 35 chalcogenide glasses and films at room temperature, it gave a median of about 0.75 of the measured value, and 0.6 to 1.15 for eight in ten. Most bulk selenides read about 0.7, as did Ge₂Sb₂Te₅, the best-measured film, while one laboratory's films and two Te-rich glasses mostly read high. It followed the changes among bulk Ge–Ga–Se glasses, but among like tellurides it did worse than assuming none. Other temperatures are unchecked, and many such glasses soften or crystallise below 600 K.", "at_300_k_w_per_m_k": 0.123, "along_x_y_and_z_at_300_k_w_per_m_k": [0.111, 0.113, 0.144], "by_temperature_w_per_m_k": {"100 K": 0.117, "150 K": 0.12, "200 K": 0.122, "250 K": 0.123, "300 K": 0.123, "400 K": 0.123, "500 K": 0.123, "600 K": 0.124}}, "run_times": ["r²SCAN+rVV10 relaxation, perturbation theory and Allen–Feldman sums in our DFT code (100 atoms): 3,345 s on 16 vCPUs (AMD EPYC)."]}